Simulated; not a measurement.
{"formula": "C5H5BF3NO", "space_group": "P-1", "property": "effective masses", "method": {"name": "r²SCAN+rVV10 without spin–orbit coupling or phonons, as the bare bands' conductivity masses, averaged over each edge's carriers at 300 K", "program": "The DFT code and BoltzTraP2 26.3.1"}, "notes": ["A carrier's mass is the harmonic mean over directions.", "The distance to the next band is the least at one k-point, among the states within 0.1 eV of the edge.", "Values are capped at 50 mₑ. A heavier mass is only rough, and the interpolation's noise can make it far too light.", "Coordinates of k are in the reciprocal axes of the conventional cell.", "The remaining notes are on the crystal's structure and ground state.", "In a crystal of molecules, the gap in r²SCAN+rVV10 was typically 35 to 45% narrower than by G₀W₀ in our tests."], "structure": {"cell": {"a": 4.496, "b": 7.669, "c": 8.907, "alpha": 97.14, "beta": 93.4, "gamma": 95.02}, "sites": [["C", "2i", 0.0142, 0.196, 0.2817], ["C", "2i", 0.1294, 0.7045, 0.6048], ["C", "2i", 0.1942, 0.0617, 0.2985], ["C", "2i", 0.2324, 0.6117, 0.8294], ["C", "2i", 0.2842, 0.5849, 0.6749], ["H", "2i", 0.0227, 0.2141, 0.0449], ["H", "2i", 0.1143, 0.7203, 0.4859], ["H", "2i", 0.2375, 0.0264, 0.412], ["H", "2i", 0.3089, 0.5433, 0.9208], ["H", "2i", 0.4181, 0.4869, 0.6242], ["B", "2i", 0.4839, 0.8215, 0.2083], ["O", "2i", 0.3134, 0.9801, 0.1869], ["N", "2i", 0.0565, 0.7424, 0.8542], ["F", "2i", 0.28, 0.6728, 0.1835], ["F", "2i", 0.3071, 0.1835, 0.8996], ["F", "2i", 0.3804, 0.1583, 0.6455]], "relaxed_in": "r²SCAN+rVV10", "starting_structure": "a measured one from the Crystallography Open Database"}, "values": {"electron_mass_mₑ": 4.0, "electron_masses_by_direction_mₑ": {"at 8° from a": 1.8, "at 8° from c": 7.7, "at 7° from the normal to the ac plane": 14}, "electron_density_of_states_mass_mₑ": 4.2, "effective_density_of_conduction_states_at_300_K_per_cm3": 2.1e+20, "conduction_bottom_at": "zone-boundary point k = (0, 0.5, −0.5)", "distance_to_the_next_conduction_band_eV": 0.05, "hole_mass_mₑ": 3.6, "hole_masses_by_direction_mₑ": {"at 3° from a": 1.4, "at 6° from the normal to the ac plane": 9.5, "at 2° from the normal to the ab plane": "over 50"}, "hole_density_of_states_mass_mₑ": 6.6, "effective_density_of_valence_states_at_300_K_per_cm3": 4.2e+20, "valence_top_at": "zone-boundary point k = (0.5, 0, −0.5)", "distance_to_the_next_valence_band_eV": 0.01}, "ground_state": {"method": "r²SCAN+rVV10", "program": "dft", "energy_above_hull_meV_per_atom": 218, "magnetic_order": "none"}, "notes_on_the_results": {"notes": ["Holes, whose edge lies at the zone-boundary point k = (0.5, 0, −0.5): 1.38 mₑ at 3° from a, 9.51 at 6° from the normal to the ac plane and 140 at 2° from the normal to the ab plane, with a harmonic mean of 3.58. Their density-of-states mass, with all bands and valleys, is 6.55 mₑ. At the edge's own wavevector, the next band lies 0.03 eV lower. Among the states within 0.1 eV of the edge, that vertical distance falls to about 0.01 eV.", "The remaining notes are on the crystal's structure and ground state.", "Its volume ends 7% smaller than in the measured structure from which it began. The calculation leaves out thermal and zero-point expansion."], "on_the_method": {"known_error": "We have no test on crystals of molecules or on bands as narrow as its electrons' and holes', whose masses depend strongly on the functional, and whose real carriers often hop as small polarons."}}, "run_times": {"this_property": ["r²SCAN+rVV10 single point with band energies, 5 runs (32 atoms, 36 k-points): from 10 s (bands at 87 k-points) to 19 s (bands at 320 k-points) on 16 vCPUs (AMD EPYC), summing to 73 s.", "BoltzTraP2, band interpolation and Boltzmann transport (32 atoms, 4 bands, 434 irreducible k-points): 9 s on 4 vCPUs (AMD EPYC).", "Together these used 20 vCPU-minutes."]}}